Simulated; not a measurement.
{"formula": "LaYPd2Ga2", "space_group": "P-3m1", "property": "vacancy", "of": {"defect": "Ga vacancy", "charge": 0}, "method": {"name": "r²SCAN supercell, relaxed in a fixed cell", "program": "dft", "known_error": "In 25 pure metals the vacancy's energy was 0.3 eV from the measured one on average and up to 1.1 eV off; no alloy or metallic compound was checked, and of magnetic compounds only two oxides, whose O vacancies were 0.3 and 0.9 eV too high."}, "notes": ["It is in a supercell of 54 atoms that repeats every 10.7 Å.", "In the compound the chemical potential of Ga is at most its element's, and wherever it is lower, the vacancy costs less by as much."], "values": {"formation_energy_with_its_atom_put_in_its_element_eV": 1.61, "the_same_with_no_atom_moved_eV": 1.81, "element_as": "α-Ga (space group Cmce)", "change_of_net_moment_muB": 0.0}, "structure": {"cell": {"a": 4.497, "c": 7.313}, "sites": [["La", "1a", 0, 0, 0], ["Y", "1b", 0, 0, 0.5], ["Pd", "2d", "1/3", "2/3", 0.2807], ["Ga", "2d", "1/3", "2/3", 0.7205]], "relaxed_in": "r²SCAN", "starting_structure": "a calculated one from the Alexandria database"}, "ground_state": {"method": "r²SCAN", "program": "dft", "energy_above_hull_meV_per_atom": 32, "magnetic_order": "none"}, "notes_on_the_results": {"notes": ["Relaxing moves the nearest atoms: 3 Pd by 0.07 Å outwards; 3 Y by 0.17 Å inwards.", "A learned potential (PET-OMat) gave DFT its first guess, and found no other low minimum by pushing the atoms around this vacancy."]}, "run_times": {"this_property": ["The learned potential PET-OMat, relaxations of a supercell with a vacancy (53 atoms, 1 defect position): 30 s on 16 vCPUs (AMD EPYC).", "r²SCAN relaxation in a fixed cell, 2 runs (3×3×3 k-mesh, 5 steps): 75 s (53 atoms) and 2.4 min (54 atoms) on 16 vCPUs (Intel Xeon).", "r²SCAN single point, 5 runs: from 37 s (53 atoms, 3×3×3 k-mesh) to 2.5 min (53 atoms, 3×3×3 k-mesh, spin-polarised) on 16 vCPUs, summing to 7.6 min.", "r²SCAN single point (6 atoms, 243 k-points): 11 s on 4 vCPUs (Intel Xeon).", "Together these used 3.2 vCPU-hours.", "Its runs, timed or not, include those on the perfect crystal, but not any shared ones behind its element's energy."]}}